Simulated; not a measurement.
{"formula": "Li3Sr2PaSe6", "space_group": "C2/m", "property": "effective masses", "method": {"name": "r²SCAN+rVV10 without spin–orbit coupling or phonons, as the bare bands' conductivity masses, averaged over each edge's carriers at 300 K", "program": "The DFT code and BoltzTraP2 26.3.1"}, "notes": ["A carrier's mass is the harmonic mean over directions.", "The distance to the next band is the least at one k-point, among the states within 0.1 eV of the edge.", "A density-of-states mass gives the effective density of states at 300 K, and can lie under the conductivity mass where a band isn't parabolic.", "Values are capped at 50 mₑ. A heavier mass is only rough, and the interpolation's noise can make it far too light.", "In reality an actinide's 5f bands are much changed by spin–orbit coupling and by correlation, which are left out, so the figures for any edge that is made of them are only a rough guide.", "Coordinates of k are in the reciprocal axes of the conventional cell.", "The remaining notes are on the crystal's structure and ground state.", "Few compounds of Pa have been made, so a missing competing phase is likelier than usual.", "The gap in r²SCAN+rVV10 is typically 20 to 30% too narrow, by our tests.", "With spin–orbit coupling a gap in r²SCAN+rVV10 is usually too narrow, so it needn't be nearer the real one than the gap without."], "caution": "Some of these results are doubtful; see the notes after them.", "structure": {"cell": {"a": 7.309, "b": 12.975, "c": 6.817, "beta": 109.74}, "sites": [["Li", "2a", 0, 0, 0], ["Li", "4g", 0, 0.3631, 0], ["Sr", "4h", 0, 0.1706, 0.5], ["Pa", "2d", 0, 0.5, 0.5], ["Se", "4i", 0.2655, 0, 0.7475], ["Se", "8j", 0.2326, 0.3497, 0.7608]], "relaxed_in": "r²SCAN+rVV10", "starting_structure": "a calculated one from the Alexandria database"}, "values": {"electron_mass_mₑ": 49, "electron_masses_by_direction_mₑ": {"at 10° from a": 35, "along b": 46, "at 10° from the normal to the ab plane": "over 50"}, "electron_density_of_states_mass_mₑ": 20, "effective_density_of_conduction_states_at_300_K_per_cm3": 2.3e+21, "conduction_bottom_at": "zone-boundary point k = (0, 1, 0.5)", "distance_to_the_next_conduction_band_eV": 0.14, "hole_mass_mₑ": 0.99, "hole_masses_by_direction_mₑ": {"at 13° from [10−1]": 0.5, "along b": 1.7, "at 9° from [101]": 2.3}, "hole_density_of_states_mass_mₑ": 1.4, "effective_density_of_valence_states_at_300_K_per_cm3": 4.2e+19, "valence_top_at": "zone-boundary point k = (0, 1, 0.5)", "distance_to_the_next_valence_band_eV": 0.18}, "ground_state": {"method": "r²SCAN+rVV10", "program": "dft", "energy_above_hull_meV_per_atom": 21, "magnetic_order": "none"}, "notes_on_the_results": {"notes": ["Electrons, whose edge lies at the zone-boundary point k = (0, 1, 0.5): 35.2 mₑ at 10° from a, 45.8 along b and 88 at 10° from the normal to the ab plane, with a harmonic mean of 48.7. Their density-of-states mass, with all bands and valleys, is 20.1 mₑ. At the edge's own wavevector, the next band lies 0.33 eV higher. Among the states within 0.1 eV of the edge, that vertical distance falls to about 0.14 eV."], "on_the_method": {"known_error": "We have no test on bands as narrow as its electrons', whose masses depend strongly on the functional, and whose real carriers often hop as small polarons."}}, "run_times": {"this_property": ["r²SCAN+rVV10 single point with band energies, 6 runs (12 atoms, 36 k-points): from 5 s (bands at 60 k-points) to 23 s (bands at 320 k-points) on 16 vCPUs, summing to 78 s.", "BoltzTraP2, band interpolation and Boltzmann transport (12 atoms, 9 bands, 644 irreducible k-points): 25 s on 4 vCPUs (AMD EPYC).", "Together these used 22 vCPU-minutes."]}}